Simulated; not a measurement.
{"formula": "SiTe2", "space_group": "I-42d", "property": "electric field gradients and quadrupole couplings", "method": {"name": "r²SCAN+rVV10", "program": "dft", "known_error": "In our tests on 74 crystals, 83 quadrupole couplings of various elements lay typically 10% from the measured ones, and within 25% four times in five, though small ones can be far off."}, "notes": ["The gradients are for atoms at rest. Vzz is the tensor's principal value of largest size.", "Spin–orbit coupling is left out, which can move the gradients at and beside Te. In our tests it moved some heavy elements' by next to nothing, and Bi's in Bi₂Se₃ by over half.", "The remaining notes are on the crystal's structure and ground state.", "Without spin–orbit coupling, a narrow gap in r²SCAN+rVV10 of a compound of Sb, Te, Hg or Tl can be too wide as well as too narrow.", "With spin–orbit coupling a gap in r²SCAN+rVV10 is usually too narrow, so it needn't be nearer the real one than the gap without."], "values": {"sites": {"Si": {"Vzz_1e21_V_per_m2": 0.73, "asymmetry": 0.0, "Vzz_axis": "along c"}, "Te": {"Vzz_1e21_V_per_m2": -56.2, "asymmetry": 0.55}}}, "structure": {"cell": {"a": 6.337, "c": 9.912}, "sites": [["Si", "4a", 0, 0, 0], ["Te", "8d", 0.2403, 0.25, 0.125]], "relaxed_in": "r²SCAN+rVV10", "starting_structure": "a calculated one from the Open Quantum Materials Database"}, "ground_state": {"method": "r²SCAN+rVV10", "program": "dft", "energy_above_hull_meV_per_atom": 3, "magnetic_order": "none"}, "notes_on_the_results": {"notes": ["By Löwdin's projections, Si's p orbital along the axis of Vzz holds 0.85 electrons, and the two across it 0.85 each on average. These counts move charge from anions to cations, so they compare only between sites with like neighbours, and to about 0.03 electron. In our tests an imbalance of under 0.2 electron followed the gradient poorly."]}, "run_times": {"this_property": ["r²SCAN+rVV10 single point with electric field gradients (6 atoms, 200 k-points): 19 s on 4 vCPUs (AMD EPYC).", "r²SCAN+rVV10 single point (6 atoms, 200 k-points): 21 s on 4 vCPUs (AMD EPYC).", "Together these used 2.7 vCPU-minutes."]}}